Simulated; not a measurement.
{"formula": "Sr2OsO6", "space_group": "P2_1/c", "property": "refractive index and optical absorption", "method": {"name": "r²SCAN by independent particles, moved to HSE06's gap, without excitons, local fields, phonons or spin–orbit coupling", "program": "dft", "known_error": "In our tests on 54 crystals with direct gaps over 1.2 eV, it missed the refractive index measured below the gap by 3% on average, while Abbe numbers were about a quarter too high, and absorption near the edge was often only half the measured."}, "notes": ["If p, d or f levels of Os form a band edge, spin–orbit coupling mixes them, which can brighten a weak or forbidden transition, though not one that parity forbids, and can shrink the spread between polarisations.", "The onsets share the error of HSE06's gap. In our tests on 13 compounds of Ru, Rh or Os without moments, to which it gave under 2.3 eV, HSE06's gap was always wider than the measured one, by 0.35 eV on average.", "The remaining notes are on the crystal's structure and ground state.", "The gap in r²SCAN is typically 20 to 30% too narrow, by our tests."], "caution": "Some of these results are doubtful; see the notes after them.", "values": {"refractive_index_at_long_wavelengths": 2.31, "electronic_permittivity": 5.35, "refractive_index_at_589_nm": 2.57, "refractive_index_at_589_nm_by_polarisation": {"at 15° from a": 2.54, "at 47° from c": 2.57, "along b": 2.59}, "birefringence_at_long_wavelengths": 0.035, "birefringence_at_589_nm": 0.045, "abbe_number": null, "onset_of_direct_absorption_at_1_per_μm_eV": 2.66, "onset_above_band_gap_eV": 0.29, "onset_of_direct_absorption_at_10_per_μm_eV": 3.07, "direct_absorption_at_589_nm_per_μm": 0, "efficiency_of_an_ideal_solar_cell_0.5_μm_thick_by_direct_absorption_percent": 8.9}, "structure": {"cell": {"a": 5.603, "b": 6.391, "c": 9.037, "beta": 122.03}, "sites": [["Sr", "4e", 0.2863, 0.0878, 0.7458], ["Os", "2a", 0, 0, 0], ["O", "4e", 0.1047, 0.0484, 0.2268], ["O", "4e", 0.1938, 0.7485, 0.0656], ["O", "4e", 0.3212, 0.1398, 0.0419]], "relaxed_in": "r²SCAN", "starting_structure": "a calculated one from the Alexandria database"}, "ground_state": {"method": "r²SCAN", "program": "dft", "energy_above_hull_meV_per_atom": 15, "magnetic_order": "none"}, "notes_on_the_results": {"notes": ["Every transition is moved up by 0.89 eV, which makes the least direct gap 2.41 eV, as in HSE06. The band gap in HSE06 is 2.38 eV, and without phonons nothing is absorbed between the two.", "The transition across r²SCAN's least direct gap, at Γ, is forbidden or nearly so: its Kane energy 2|p|²/m is under 0.01 eV. The first transition at that point whose mean Kane energy is 1 eV or more lies 2.00 eV higher.", "Some polarisation reaches 1 per μm at 2.64 eV, and at 2.82 eV all of them do, a spread of 0.18 eV. The first polarisation lies along b and the last at 19° from c, 90° apart.", "Up to 9 eV, the mean ε₂, smoothed by 0.1 eV, has peaks of 11 at 3.9 eV and 4.2 at 5.3 eV.", "The mean index rises by 0.3030 from 656 to 486 nm, for an Abbe number of 5.2, which doesn't count, since the crystal absorbs at or near those wavelengths.", "Sunlight (AM1.5G) offers 7.8 mA/cm² above the band gap of 2.38 eV, of which a film 500 nm thick on a mirror, with no reflection at its front, absorbs 4.7. With only the radiative loss of a perfect absorber with that gap, a film's efficiency would be 8.9%.", "Spin–orbit coupling, which is left out, narrows the least direct gap by 0.09 eV, and may move the onsets by as much.", "The remaining notes are on the crystal's structure and ground state.", "The crystal lies 15 meV per atom above another structure of this formula, one built by analogy with a form of SrCaOsO₆, in space group P-3."]}, "run_times": {"this_property": ["HSE06 single point with band energies (18 atoms, 60 k-points, bands at 7 k-points): 47 s on 16 vCPUs (Intel Xeon).", "r²SCAN single point with independent-particle optics (18 atoms, 60 k-points, 160 bands, k·p interpolation between the k-points): 81 s on 4 vCPUs (Intel Xeon).", "r²SCAN single point with independent-particle optics (18 atoms, 60 k-points, 1 k-point for the optics, 57 empty bands): 28 s on 4 vCPUs (Intel Xeon).", "Together these used 20 vCPU-minutes."]}}